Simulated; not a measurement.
{"formula": "C34H20CaO8", "space_group": "P-1", "property": "orbital make-up of the electronic states", "method": {"name": "r²SCAN+rVV10, with Löwdin's projections of the states", "program": "our DFT code", "known_error": "In our tests on 61 crystals, our DFT code and VASP agreed within 0.05 eV on a centre and 1 point on a share nine times in ten, but another choice of orbitals often changes a share by 10 to 60% of itself, and typically moves a centre by 0.1 eV, or by 0.3 for an early metal's d and 0.7 for a metal's p."}, "notes": ["Our DFT code projects the states on free atoms' orbitals, made orthogonal by Löwdin's method, and our own script averages over energy, so counts and shares are approximate.", "A shell's centre is the mean energy of the middle 80% of its filled states, over all its element's atoms, and its marks are the means around their 10% and 90% points. Its count includes its share of the bonds, so a formally empty shell has one too.", "What a shell has below the lowest energy that is counted, as in the 2s bands of N, O and F, is left out, so its count can be short.", "Energies are from the valence-band top, and states are counted down to −12 eV. A shell may have gaps between its marks, so its centre is a mean and needn't be a level. Weight in a distant band can pull a mark far out, and the centre too.", "The shares of the highest filled and the lowest empty state are means over any states that are degenerate with them. Those within 0.3 eV can differ, since a flatter band nearby can outweigh that state.", "The rest of the states lies in shells that aren't named, such as most elements' outer s, or in no orbital, as between the atoms. Most metals' empty p shells aren't projected on, so their neighbours' counts and shares take in part of that weight.", "The empty d shell of Ca is projected on for the shares, and not for the counts.", "The d shell of Ca is wide enough to take in part of the neighbours' states, so its weight in the filled states can be too high.", "The remaining notes are on the crystal's structure and ground state.", "The gap in r²SCAN+rVV10 is typically 20 to 30% too narrow, by our tests."], "structure": {"cell": {"a": 4.983, "b": 10.962, "c": 15.073, "alpha": 83.25, "beta": 84.5, "gamma": 83.46}, "sites": [["Ca", "1a", 0, 0, 0], ["H", "2i", 0.0302, 0.2736, 0.5174], ["H", "2i", 0.0325, 0.1142, 0.2531], ["H", "2i", 0.0272, 0.3116, 0.8834], ["H", "2i", 0.1261, 0.5634, 0.2536], ["H", "2i", 0.1582, 0.2228, 0.3757], ["H", "2i", 0.3084, 0.8634, 0.2718], ["H", "2i", 0.355, 0.3846, 0.2131], ["H", "2i", 0.3856, 0.1885, 0.055], ["H", "2i", 0.4744, 0.4925, 0.3367], ["H", "2i", 0.4749, 0.7458, 0.4112], ["C", "2i", 0.021, 0.7425, 0.6586], ["C", "2i", 0.022, 0.3735, 0.5084], ["C", "2i", 0.0509, 0.3698, 0.742], ["C", "2i", 0.089, 0.8034, 0.7274], ["C", "2i", 0.0824, 0.5623, 0.5686], ["C", "2i", 0.1023, 0.4319, 0.5771], ["C", "2i", 0.1369, 0.3008, 0.8188], ["C", "2i", 0.1704, 0.6322, 0.6366], ["C", "2i", 0.1907, 0.3546, 0.6585], ["C", "2i", 0.3109, 0.756, 0.7752], ["C", "2i", 0.3681, 0.8158, 0.8531], ["C", "2i", 0.3703, 0.2176, 0.8142], ["C", "2i", 0.4013, 0.5896, 0.682], ["C", "2i", 0.4162, 0.2664, 0.6535], ["C", "2i", 0.4697, 0.6499, 0.7508], ["C", "2i", 0.4746, 0.1514, 0.8982], ["C", "2i", 0.491, 0.7995, 0.2691], ["O", "2i", 0.2145, 0.9015, 0.8815], ["O", "2i", 0.2844, 0.8938, 0.103], ["O", "2i", 0.3066, 0.1472, 0.9684], ["O", "2i", 0.4095, 0.2306, 0.1104]], "relaxed_in": "r²SCAN+rVV10", "starting_structure": "a measured one from the Crystallography Open Database"}, "values": {"filled_shells": {"H 1s": {"electrons_per_atom": 0.7, "centre_eV": -5.84, "lower_mark_eV": -10.0, "upper_mark_eV": -2.9}, "C 2p": {"electrons_per_atom": 2.7, "centre_eV": -4.74, "lower_mark_eV": -9.4, "upper_mark_eV": -1.0}, "O 2p": {"electrons_per_atom": 4.7, "centre_eV": -3.63, "lower_mark_eV": -7.7, "upper_mark_eV": -1.0}}, "shares_within_0.3_eV_of_the_valence_band_top_percent": {"C 2p": 93, "O 2p": 5, "the rest": 1}, "shares_within_0.3_eV_of_the_conduction_band_bottom_percent": {"C 2p": 85, "O 2p": 10, "Ca 3d": 1, "the rest": 4}, "shares_of_the_highest_filled_state_percent": {"C 2p": 93, "O 2p": 6, "the rest": 1}, "shares_of_the_lowest_empty_state_percent": {"C 2p": 86, "O 2p": 10, "the rest": 4}}, "ground_state": {"method": "r²SCAN+rVV10", "program": "our DFT code", "energy_above_hull_meV_per_atom": 184, "magnetic_order": "none"}, "run_times": {"this_property": ["Our DFT code, r²SCAN+rVV10 single point with density of states, 2 runs (63 atoms, 45 k-points, 220-point k-mesh for the density of states): 2.6 to 2.7 min each on 16 vCPUs (AMD EPYC).", "Of these, the runs added for the analysis of the shells (methods run: r²SCAN+rVV10) used 43 vCPU-minutes.", "Of these, the runs added for the analysis of the band edges (methods run: r²SCAN+rVV10) used 42 vCPU-minutes.", "A calculation may also rest on runs that weren't added for it."]}}